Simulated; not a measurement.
{"formula": "VMoCo6", "space_group": "P4/mmm", "property": "magnetic ground state among collinear orders", "method": {"name": "r²SCAN", "program": "dft", "known_error": "On metals of V to Ni other than oxides and halides in our tests, it told rightly whether a magnet has a net moment or is an antiferromagnet in 82 of 96, made strong magnets' net moments 14% too large on average, and gave moments to 13 of 22 that have no magnetic order. Its competing phases and elements may have used any of our builds. Put on one zero, their energies agreed within 0.13 meV per atom in nine of ten, but about one magnetic run in fifty ended in another state."}, "notes": ["The moments are spins alone, and a site's is that within a sphere whose radius is about 0.4 of its atom's shortest bond.", "A label such as Co1 counts that element's sites, in the structure's order.", "Moments that are too large can reverse the polarisation's sign, as they do in iron.", "r²SCAN puts the magnetic metals Cr, Fe and Co too low in energy beside many of their compounds, so one that has been made can seem unstable, most of all where that element is among its competing phases.", "In our tests r²SCAN made most magnetic metals' net moments too large, a few by over half. A weak moment can be several times too large, and even a large one may not be real."], "caution": "Some of these results are doubtful; see the notes after them.", "structure": {"cell": {"a": 4.998, "c": 3.532}, "sites": [["V", "1a", 0, 0, 0], ["Mo", "1c", 0.5, 0.5, 0], ["Co", "2f", 0, 0.5, 0], ["Co", "4k", 0.2471, 0.2471, 0.5]], "relaxed_in": "r²SCAN", "starting_structure": "a calculated one from the Alexandria database"}, "values": {"magnetic_order": "ferrimagnetic", "kind_of_order_is_decided_in_this_method": true, "net_moment_μB_per_formula_unit": 2.73, "magnetisation_T": 0.36, "site_moments_μB": {"V": -0.86, "Mo": -0.36, "Co1": 0.79, "Co2": 0.76}, "spin_polarisation_at_fermi_level_percent": -80, "list_of_orders": [{"order": "the ground state's order (spins opposed in none of the Co2–Co2 pairs at 2.47 Å, all of the Co2–V pairs at 2.48 Å, none of the Co1–Co2 pairs at 2.50 Å, none of the Co2–Co2 pairs at 2.53 Å, none at 3.49 Å and none of the Co1–Co1 pairs at 3.53 Å)", "energy_meV_per_magnetic_atom": 0}, {"order": "spins opposed in 1/3 of the Co1–Co1 pairs at 3.53 Å (0.1 μB on V, no moment on Mo and 1.1 μB on only 1/3 of the Co)", "energy_meV_per_magnetic_atom": 25}, {"order": "spins opposed in none of the Co2–Co2 pairs at 2.47 Å, half of the Co1–Co2 pairs at 2.50 Å, all of the Co2–Co2 pairs at 2.53 Å, none at 3.49 Å and 2/3 of the Co1–Co1 pairs at 3.53 Å (no moment on V and no moment on Mo)", "energy_meV_per_magnetic_atom": 26}, {"order": "spins opposed in all of the Co2–Co2 pairs at 2.47 Å, half of the Co1–Co2 pairs at 2.50 Å, none of the Co2–Co2 pairs at 2.53 Å, none at 3.49 Å and 2/3 of the Co1–Co1 pairs at 3.53 Å (no moment on V and no moment on Mo)", "energy_meV_per_magnetic_atom": 30}]}, "ground_state": {"method": "r²SCAN", "program": "dft", "energy_above_hull_meV_per_atom": 125}, "notes_on_the_results": {"notes": ["By their coarse meshes of k-points, the list's energies can be several meV off.", "The polarisation is averaged over about 0.1 eV, and is negative since it favours the minority spin.", "Spins are opposed in all of the Co2–V pairs at 2.48 Å and in none of the Co1–Co2 pairs at 2.50 Å.", "This is the lowest state found from 52 collinear starts. The list's distances and energies, per V or Co atom, are from rougher runs with fewer k-points, on the structure relaxed from parallel spins. Some spins of a parallel start turned over by themselves, so there is no relaxed parallel state to compare with. The list leaves out further states, from +26 up."]}}